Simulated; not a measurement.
{"molecule": "SbMe2(NEtMe)", "what": "The cross section and rate for the ionisation of (ethylmethylamido)dimethylantimony by electrons, with its polarisability, in the gas", "formula": "C5H14NSb", "ligands": {"Me": "methyl", "NEtMe": "ethylmethylamido"}, "about": "Each species is calculated as one molecule in vacuum, in its lowest form found. Molecules are chosen to fill series, and some have never been made.", "series": ["The ions of MMe2(NEtMe), in the gas", "The ions of Sb(NEtMe)X2, in the gas", "The ions of SbMe2X, in the gas"], "method": {"structure": "The lowest form found of the neutral, a singlet, from starts that the learned potential OrbMol-v2 proposed. It was relaxed in ωB97X-D3(BJ), in PySCF.", "cross_section": "The binary-encounter-Bethe (BEB) model of Kim and Rudd (Phys. Rev. A 50, 3954), a formula with no fitted constant, on the binding and kinetic energies of Hartree–Fock orbitals from PySCF 2.15.1. Those are in def2-TZVP. The level with the largest share (83%) of the orbital that ωB97X-D3(BJ)'s ion lacks is moved to ωB97M-V's vertical ionisation energy, as is any that lies above that, and the others keep Hartree–Fock's energies, which are often too deep. The rates depend strongly on those levels, so they're rougher than the peak. It's the total over all the ions that a collision gives, but leaves out excitation followed by autoionisation. Orbitals of like energies are listed together. Atoms beyond Ne have that basis uncontracted, and SBKJC core potentials, after Huo and Kim (Chem. Phys. Lett. 319, 576). Ionisation from those cores is left out.", "on_G₀W₀'s_levels": "The same sum, on ωB97X-D3(BJ)'s orbitals in that basis, with their binding energies from PySCF's G₀W₀ (density-fitted, by analytic continuation), and with no level moved. Each estimates a band of the photoelectron spectrum, without spin–orbit coupling, though beyond about 20 eV a real band often breaks up into satellites. Levels that DFT puts deeper than 40 eV only keep DFT's energies, and are marked so. A level's make-up is Löwdin's, in the free atoms' orbitals.", "dipole_and_polarisability": "ωB97M-V without its VV10 term, in PySCF, with all electrons in x2c-TZVPPall and diffuse functions. The polarisability is the electronic part alone, from the dipole in small static fields."}, "checks_against_measurements": ["On 13 measured peak cross sections of main-group molecules (etchants, CO2 and halides of Si, Ga, Ge and Sn), BEB on Hartree–Fock's levels is off by a mean of 1.54 Å² (20.6%), and it misses the limits that were set beforehand (20% in values, 50% in their differences, and 85% of those with the right sign). Its mean signed error is -9.8%, and its largest is 3.71 Å². Its differences between related molecules are 38% off, and 10 of the 11 that are clearly not zero have the right sign. On those 13, BEB on G₀W₀'s levels is off by 22.7%, and misses the limits too. On 7 more (alcohols, oxides of nitrogen and C2H2), which are too few to judge, the two are off by 12.5% and 20.6%, or 16.1% and 19.5% with a rough value for SiMe4.", "The rates, and the cross sections away from the peak, aren't checked.", "On 240 measured photoelectron bands up to 20 eV, of 50 small closed-shell molecules with no metal (matched in order), G₀W₀ is off by a mean of 0.24 eV (1.6%) and at most 1.0 eV, which passes the limit of 3% that was set beforehand. On 58 measured first bands of closed shells, many with heavy atoms, G₀W₀ is off by a mean of 0.15 eV (1.3%) and at most 0.5 eV, which passes the limit of 3% that was set beforehand. Radicals' aren't checked.", "On 16 measured polarisabilities (of hydrides, halides, three metallocenes and OsO4), ωB97M-V is off by a mean of 0.31 Å³ (3.6%), which passes the limit of 6% that was set beforehand, as do its trends. It had no case like this one, so this counts as unchecked."], "vertical_ionisation_energy_eV": {"ωB97M-V": 7.74, "PBE0-D3(BJ)": 7.56, "r²SCAN-D4": 7.47, "B2GP-PLYP-D3(BJ)": 7.74, "CCSD(T)": 7.84}, "Hartree–Fock_orbitals_[binding_eV,kinetic_eV,electrons]": [[8.8, 19.3, 2], [9.2, 40.4, 2, "moved to the ionisation energy"], [11.3, 26.5, 2], [11.9, 33.8, 2], [13.1, 32.2, 2], [13.8, 30.7, 2], [14.6, 28.2, 4], [14.9, 26.4, 4], [15.3, 27.1, 4], [16.0, 26.5, 2], [16.6, 22.3, 2], [16.9, 28.3, 2], [18.6, 24.1, 2], [21.7, 34.4, 2], [24.4, 36.6, 2], [25.0, 33.0, 2], [25.8, 29.6, 2], [27.2, 36.6, 2], [32.2, 44.8, 2], [305.5, 436.0, 10], [422.6, 601.9, 2]], "BEB_cross_section_Å²": {"8 eV": 0.0517, "10 eV": 0.772, "12 eV": 1.72, "15 eV": 3.62, "20 eV": 8.28, "30 eV": 14.9, "50 eV": 20.2, "70 eV": 21.1, "100 eV": 20.3, "200 eV": 15.7, "500 eV": 9.08, "1000 eV": 5.46}, "its_peak": {"eV": 70, "Å²": 21.1}, "BEB_rate_coefficient_for_Maxwellian_electrons_m³_per_s": {"kT = 2 eV": {"value": 9.5e-16, "with_the_methods'_highest_and_lowest_ionisation_energies": [9.2e-16, 1e-15]}, "kT = 3 eV": {"value": 5.9e-15, "with_the_methods'_highest_and_lowest_ionisation_energies": [5.8e-15, 6.2e-15]}, "kT = 5 eV": {"value": 3.2e-14, "with_the_methods'_highest_and_lowest_ionisation_energies": [3.2e-14, 3.3e-14]}, "kT = 10 eV": {"value": 1.5e-13, "with_the_methods'_highest_and_lowest_ionisation_energies": [1.5e-13, 1.6e-13]}}, "on_G₀W₀'s_levels": {"G₀W₀_levels_[binding_eV,kinetic_eV,electrons,make-up]": [[8.1, 42.9, 2, "66% N 2p"], [8.7, 20.0, 2, "53% Sb 5p"], [10.7, 27.5, 2, "56% C 2p, 22% Sb 5p"], [11.1, 33.5, 2, "38% C 2p, 24% N 2p"], [12.3, 32.8, 2, "49% C 2p, 38% H 1s"], [13.0, 31.4, 2, "60% C 2p, 31% H 1s"], [13.7, 28.1, 6, "59% C 2p, 36% H 1s"], [14.1, 28.3, 4, "58% C 2p, 31% H 1s"], [14.3, 25.8, 2, "59% C 2p, 34% H 1s"], [14.8, 26.9, 2, "56% C 2p, 26% H 1s"], [15.4, 22.8, 2, "55% C 2p, 22% H 1s"], [15.5, 28.9, 2, "55% C 2p, 21% H 1s"], [17.0, 25.6, 2, "37% C 2p, 22% Sb 5s"], [19.4, 34.1, 2, "28% H 1s, 24% C 2s"], [21.7, 35.7, 4, "45% C 2s, 35% H 1s"], [22.6, 29.7, 2, "48% C 2s, 33% H 1s"], [23.8, 37.2, 2, "53% C 2s, 27% H 1s"], [27.2, 45.2, 2, "41% N 2s, 28% C 2s"], [279.5, 435.5, 10, "99% C 1s", "DFT's"], [391.5, 601.4, 2, "100% N 1s", "DFT's"]], "BEB_cross_section_Å²": {"10 eV": 0.668, "12 eV": 1.75, "15 eV": 4.19, "20 eV": 9.57, "30 eV": 17.0, "50 eV": 22.4, "70 eV": 23.2, "100 eV": 22.2, "200 eV": 17.1, "500 eV": 9.81, "1000 eV": 5.89}, "its_peak": {"eV": 68, "Å²": 23.2}, "BEB_rate_coefficient_for_Maxwellian_electrons_m³_per_s": {"kT = 2 eV": 9.5e-16, "kT = 3 eV": 6.3e-15, "kT = 5 eV": 3.6e-14, "kT = 10 eV": 1.7e-13}, "agreement": "Its first level, at 8.07 eV, is 4% above ωB97M-V's vertical ionisation energy. Its peak is 10% above that on Hartree–Fock's levels, and its rate at kT = 3 eV is 8% above theirs."}, "in_ωB97M-V": {"dipole_moment_D": 0.66, "mean_polarisability_Å³": 17.3}, "atoms_in_ωB97X-D3(BJ)_Å": "Sb 0.000 0.000 0.000; C -1.232 1.529 0.839; H -0.839 1.809 1.829; H -1.249 2.424 0.202; H -2.257 1.150 0.961; C 1.582 1.353 -0.518; H 1.188 2.235 -1.041; H 2.089 1.684 0.402; H 2.320 0.851 -1.161; C 0.580 -1.514 -3.196; C -0.780 -1.341 -2.515; N -0.959 -0.095 -1.780; C -1.028 1.086 -2.618; H 0.775 -0.713 -3.926; H 0.633 -2.475 -3.734; H 1.395 -1.500 -2.452; H -1.583 -1.416 -3.273; H -0.941 -2.178 -1.814; H -1.815 0.959 -3.384; H -0.085 1.328 -3.148; H -1.301 1.965 -2.015", "run_times": ["ωB97X-D3(BJ) relaxations of a neutral species, with its vibrations, and its single points in four functionals and with spin–orbit coupling, and its ions at that structure, its Hartree–Fock orbitals and its dipole in small fields, in PySCF (21 atoms): 687 s on 8 vCPUs (AMD EPYC).", "ωB97X-D3(BJ) single points of a neutral and its cation, with the neutral's Hartree–Fock orbitals and G0W0 levels, in PySCF (21 atoms): 129 s on 8 vCPUs (AMD EPYC)."]}